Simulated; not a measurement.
{"formula": "C20H24CdCl2N8", "space_group": "P-1", "property": "spin–orbit splittings at the band edges", "method": {"name": "r²SCAN with spin–orbit coupling", "program": "dft", "known_error": "In our tests on 11 semiconductors with no atom heavier than tellurium, r²SCAN's split-off energies were typically 5% under the measured ones (in Carrier and Wei, arXiv:cond-mat/0403409), while its gaps are usually too narrow, and its spin splittings have had only one test against measurement (Sakano et al., arXiv:1205.3005)."}, "notes": ["The bands, and so the gap, were made self-consistent with spin–orbit coupling, with no atom moved.", "The crystal has an inversion, which with time reversal keeps every level twofold, so no band's spins are split.", "Coordinates of k are in the reciprocal axes of the conventional cell.", "The remaining notes are on the crystal's structure and ground state.", "In a crystal of molecules, the gap in r²SCAN+rVV10 was typically 35 to 45% narrower than by G₀W₀ in our tests."], "values": {"r²SCAN_gap_without_the_coupling_eV": 2.97, "r²SCAN_gap_with_the_coupling_eV": 2.97, "valence_top_at": "zone-boundary point k = (0.5, 0.5, 0)", "conduction_bottom_at": "near k = (0.42, 0.46, 0.25)", "valence_spin_splitting_meV": 0, "valence_spin_splitting_coefficient_α_eV_Å": 0, "conduction_spin_splitting_meV": 0, "conduction_spin_splitting_coefficient_α_eV_Å": 0}, "structure": {"cell": {"a": 7.77, "b": 8.561, "c": 10.309, "alpha": 68.16, "beta": 68.64, "gamma": 63.93}, "sites": [["Cd", "1a", 0, 0, 0], ["C", "2i", 0.0563, 0.5325, 0.7725], ["C", "2i", 0.1374, 0.1226, 0.6559], ["C", "2i", 0.1309, 0.3662, 0.1592], ["C", "2i", 0.1392, 0.2413, 0.0973], ["C", "2i", 0.1991, 0.6796, 0.84], ["C", "2i", 0.2216, 0.5552, 0.7736], ["C", "2i", 0.2308, 0.1936, 0.5175], ["C", "2i", 0.3758, 0.1057, 0.7488], ["C", "2i", 0.402, 0.223, 0.4951], ["C", "2i", 0.4807, 0.1767, 0.6123], ["N", "2i", 0.0205, 0.78, 0.9025], ["N", "2i", 0.2086, 0.0817, 0.7694], ["N", "2i", 0.3006, 0.382, 0.1558], ["N", "2i", 0.3446, 0.8073, 0.4034], ["H", "2i", 0.0038, 0.0965, 0.6782], ["H", "2i", 0.0698, 0.4354, 0.7221], ["H", "2i", 0.1719, 0.2235, 0.4272], ["H", "2i", 0.2811, 0.1571, 0.0458], ["H", "2i", 0.324, 0.701, 0.8444], ["H", "2i", 0.2884, 0.7344, 0.4987], ["H", "2i", 0.2869, 0.5042, 0.1593], ["H", "2i", 0.3686, 0.4741, 0.7258], ["H", "2i", 0.3199, 0.8022, 0.315], ["H", "2i", 0.4308, 0.0669, 0.8432], ["H", "2i", 0.4203, 0.3319, 0.0795], ["H", "2i", 0.4771, 0.2768, 0.3871], ["Cl", "2i", 0.3213, 0.7861, 0.0971]], "relaxed_in": "r²SCAN+rVV10", "starting_structure": "a measured one from the Crystallography Open Database"}, "ground_state": {"method": "r²SCAN+rVV10", "program": "dft", "energy_above_hull_meV_per_atom": 166, "magnetic_order": "none"}, "notes_on_the_results": {"notes": ["Without the coupling, neither edge is a threefold level that lies clear of the other bands, so no split-off energy is given.", "The remaining notes are on the crystal's structure and ground state.", "Its volume ends 6% smaller than in the measured structure from which it began. The calculation leaves out thermal and zero-point expansion."]}, "run_times": {"this_property": ["r²SCAN single point, 2 runs (55 atoms): 9 s (3×3×3 k-mesh) and 22 s (80 k-points) on 16 vCPUs.", "r²SCAN single point with band energies, 3 runs (55 atoms, 3×3×3 k-mesh): from 11 s (bands at 30 k-points) to 19 s (bands at 94 k-points) on 16 vCPUs (AMD EPYC), summing to 48 s.", "r²SCAN+SOC single point with band energies (55 atoms, 3×3×3 k-mesh, with a search for the band edges over many further k-points): 23 s on 16 vCPUs (AMD EPYC).", "Together these used 27 vCPU-minutes."]}}